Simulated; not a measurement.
{"formula": "Sr2CuO2(CO3)", "space_group": "I-42m", "property": "effective masses", "method": {"name": "r²SCAN without spin–orbit coupling or phonons, as the bare bands' conductivity masses, averaged over each edge's carriers at 300 K", "program": "The DFT code and BoltzTraP2 26.3.1", "known_error": "We have no test on magnets, whose masses depend strongly on the functional."}, "notes": ["A carrier's mass is the harmonic mean over directions.", "The distance to the next band is the least at one k-point, among the states within 0.1 eV of the edge.", "A density-of-states mass is that of one band with both spins which would hold as many carriers.", "The moments are held in their order, which a real crystal may have lost at 300 K. Another order, even of nearly the same energy, can halve or double a heavy mass.", "Values are capped at 50 mₑ. A heavier mass is only rough, and the interpolation's noise can make it far too light.", "Coordinates of k are in the reciprocal axes of the conventional cell.", "The remaining notes are on the crystal's structure and ground state.", "r²SCAN can choose the wrong magnetic order, or give one to a crystal that really has none."], "caution": "Some of these results are doubtful; see the notes after them.", "values": {"electron_mass_mₑ": 0.94, "electron_masses_by_direction_mₑ": {"in the ab plane": 0.63, "along c": "over 50"}, "electron_density_of_states_mass_mₑ": 1.5, "effective_density_of_conduction_states_at_300_K_per_cm3": 4.5e+19, "conduction_bottom_at": "zone-boundary point k = (0.5, 0.5, 0.5)", "distance_to_the_next_conduction_band_of_its_spin_eV": 3.72, "distance_to_the_conduction_bottom_of_the_other_spin_eV": 0.12, "hole_mass_mₑ": 0.54, "hole_masses_by_direction_mₑ": {"in the ab plane": 0.36, "along c": "over 50"}, "hole_density_of_states_mass_mₑ": 1.7, "effective_density_of_valence_states_at_300_K_per_cm3": 5.4e+19, "valence_top_at": "zone-boundary point k = (0.5, 0, 0.5)", "distance_to_the_next_valence_band_of_its_spin_eV": 1.09, "distance_to_the_valence_top_of_the_other_spin_eV": 0.11}, "structure": {"cell": {"a": 5.498, "c": 15.173}, "sites": [["Sr", "8h", 0, 0.5, 0.1126], ["Cu", "2a", 0, 0, 0], ["Cu", "2b", 0, 0, 0.5], ["C", "4e", 0, 0, 0.246], ["O", "4e", 0, 0, 0.161], ["O", "8i", 0.1439, 0.1439, 0.2877], ["O", "8i", 0.2478, 0.2478, 0.5039]], "relaxed_in": "r²SCAN", "starting_structure": "a calculated one from the Alexandria database"}, "ground_state": {"method": "r²SCAN", "program": "dft", "energy_above_hull_meV_per_atom": 31, "magnetic_order": "ferrimagnetic"}, "notes_on_the_results": {"notes": ["Electrons, whose edge lies at the zone-boundary point k = (0.5, 0.5, 0.5): 0.63 mₑ in the ab plane and 39000 along c, with a harmonic mean of 0.94. Their density-of-states mass, that of one band with both spins which would hold as many carriers as all their valleys do, is 1.47 mₑ. At the edge's own wavevector, the next band of its spin lies 3.86 eV higher. Among the states within 0.1 eV of the edge, that vertical distance falls to about 3.72 eV. The other spin's edge lies about 0.12 eV higher.", "Holes, whose edge lies at the zone-boundary point k = (0.5, 0, 0.5): 0.36 mₑ in the ab plane and over 76000 along c, with a harmonic mean of 0.54. Their density-of-states mass, that of one band with both spins which would hold as many carriers as all their valleys do, is 1.66 mₑ. At the edge's own wavevector, the next band of its spin lies 1.22 eV lower. Among the states within 0.1 eV of the edge, that vertical distance falls to about 1.09 eV. The other spin's edge lies about 0.11 eV lower.", "The gap of these bands, 0.38 eV, is well under HSE06's, 2.63, but HSE06 can overstate the gaps of such compounds, so either may be the nearer.", "The remaining notes are on the crystal's structure and ground state.", "Another structure of this formula, one from the Materials Project in space group I-4, lies 8 meV per atom below the crystal.", "Its opposed Cu moments are equal, as in an antiferromagnet, and it counts as ferrimagnetic only because no symmetry relates their sites.", "Without a U, the gap in r²SCAN of a compound with moments on an open d shell can be several times too narrow."]}, "run_times": {"this_property": ["r²SCAN single point with band energies, 7 runs (18 atoms, 200 k-points, spin-polarised): from 15 s (bands at 1 k-point) to 55 s (bands at 255 k-points) on 16 vCPUs (AMD EPYC), summing to 4.3 min.", "BoltzTraP2, band interpolation and Boltzmann transport (18 atoms, 4 bands, 660 irreducible k-points): 20 s on 4 vCPUs (AMD EPYC).", "Together these used 70 vCPU-minutes."]}}